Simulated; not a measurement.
{"material": "amorphous SiO₂/largely crystalline HfO₂ with an oxide layer of 50% Dy and 50% Nd", "family": "dipole layers between amorphous silica and largely crystalline hafnia", "design": {"dopant": "Dy", "codopant": "Nd", "share": 50}, "added_cations_1e14_per_cm2": {"Dy": 3.63, "Nd": 3.63}, "method": "Learned potentials made this structure. NEP89 quenched the two films, and PET-MAD relaxed them, and then, with every mass set to 25 u, melted the middle of the stack at 5000 K, held it at 3200 K for 4.5 ps, cooled it to 1400 K in 9 ps and then to 100 K, and relaxed it. r²SCAN in our DFT code at 500 eV (PAW, Γ point, dipole correction) then relaxed it for up to 12 steps, towards 0.12 eV/Å. Atoms tagged 0 stayed where the potentials put them, and those tagged 2 moved as one body. The undoped stacks' and crystalline oxides' values were calculated beforehand in our DFT code, with the same PAW files. A threshold shift is the vacuum step of a blank, which is the same stack with a layer of HfO₂, less this stack's. The learned potential is poor for open 4f shells, so it melted Y in place of Dy, and only the DFT relaxation tells the two apart. There Dy is trivalent, with its 4f electrons held in the core, so their levels are left out of the gap. The learned potential is poor for open 4f shells, so it melted La in place of Nd, and only the DFT relaxation tells the two apart. There Nd is trivalent, with its 4f electrons held in the core, so their levels are left out of the gap.", "check_against_measurements": "This method missed its check: for six elements, differences between mean shifts were 0.32 V off, where 0.25 was allowed and predicting no change gives 0.44. That supports a large change's direction, and not its size. The other quantities are unchecked. Measured with Dy alone, in other stacks: about −0.25 V from a 1 nm cap, of which an unknown share reached the interface (Van Elshocht et al., Journal of Vacuum Science and Technology B 27, 209, 2009). No measured shift was compared for Nd.", "limits": "There is no silicon channel, gate metal or fixed charge, and the layer was put at the interface by hand. The potentials have no explicit long-range electrostatics. PET-MAD's energies favour large dipoles more than r²SCAN's do, so it probably exaggerates differences between layers. The slab's free faces can set its gap. The melt's height is fixed by an assumed volume for each oxide, which the added thickness mostly repeats.", "note": "This is one small glass. Its step scatters from glass to glass by 0.6 to 1.2 V, depending on the layer, so only the mean of many is a prediction. A state's shares are as our DFT code divides it among the atoms, and another division would give other shares.", "caution": "Some of these results are doubtful; see the notes after them.", "zero_of_the_shifts": "The blank only adds HfO₂ to HfO₂, which should shift nothing, yet its vacuum step lies 0.26 ± 0.05 V from that of the stack with no layer, for an unknown cause. So the zero of these shifts is unsure by about that much, and those from the blank were mostly more negative than the measured ones.", "threshold_shift_of_all_cells_V": {"mean": -0.592, "standard_error": 0.069, "cells": 128, "mean_from_the_stack_with_no_layer": -0.327}, "r2SCAN": {"vacuum_step_hafnia_less_silica_eV": -1.734, "slab_gap_eV": 4.064, "highest_filled_state_shares": {"O": 0.95, "Si": 0.04, "Hf": 0.0, "Nd": 0.01, "Dy": 0.0}, "lowest_empty_state_shares": {"O": 0.4, "Si": 0.0, "Hf": 0.6, "Nd": 0.0, "Dy": 0.0}, "threshold_shift_V": 0.19, "largest_force_left_eV_per_angstrom": 0.05, "dopants": {"Dy": {"effective_coordination_number": 5.54, "oxygen_bond_angstrom": 2.266, "share_of_its_oxygens_on_Si": 0.55, "share_of_its_oxygens_on_Hf": 0.55}, "Nd": {"effective_coordination_number": 4.79, "oxygen_bond_angstrom": 2.344, "share_of_its_oxygens_on_Si": 0.68, "share_of_its_oxygens_on_Hf": 0.47}}, "Si_O_Si_bridges": 38, "oxygens_on_one_Si": 20, "O_O_bonds": 0}, "structure_from_the_learned_potentials": {"cell_angstrom": [10.5, 10.5, 29.0], "elements": "O Si Si Si O O O Si O O O O O O O Si O O Si Si O O Si O O Si O O Si O Si O Si O Si O O O Si O O O O O Si Si O O O Si O O O O Si O O Si O O O O O Si O Si O Si Si Si O O O O O Hf O Hf O O Hf Hf Hf Hf Hf O O O Hf O O O O Hf O Hf O O O O O O O O O O O O O Hf O Hf Hf O Hf Hf O O O O Hf Hf O O O Hf O O Hf O Hf Hf Hf O O O Hf O O O O Hf O O O O O O Nd O O O O Nd Nd O Dy O Dy O Dy Nd Dy O", "tags": "11101010011010101100010010001110100001111110111101101010100001010011101011112111111121212122222122121222122212212221111121112221112222112212212111111111111111111111", "positions_angstrom": [[9.592, 4.679, 11.808], [5.746, 8.58, 9.973], [0.692, 5.517, 14.431], [6.634, 8.382, 7.291], [3.028, 9.338, 11.97], [3.826, 2.789, 8.606], [0.341, 9.761, 13.727], [9.465, 2.589, 8.058], [0.504, 2.255, 7.595], [6.964, 5.007, 14.738], [9.317, 7.095, 10.711], [0.215, 10.23, 7.552], [6.133, 9.399, 11.277], [9.564, 5.928, 5.871], [4.105, 8.713, 9.718], [0.152, 10.073, 5.917], [1.231, 3.335, 11.004], [7.789, 2.516, 15.548], [8.408, 1.641, 5.622], [4.251, 2.934, 7.066], [5.741, 6.997, 7.292], [1.329, 5.21, 12.927], [5.97, 5.375, 7.213], [7.142, 5.053, 6.15], [5.89, 6.944, 10.132], [5.689, 0.572, 5.884], [8.088, 7.968, 6.747], [10.138, 7.206, 8.182], [1.798, 1.841, 11.017], [0.861, 5.687, 10.161], [6.076, 5.364, 10.122], [8.391, 1.663, 7.256], [4.573, 2.797, 10.067], [6.766, 9.087, 8.733], [2.854, 0.858, 5.929], [1.548, 0.157, 5.257], [4.211, 0.313, 5.214], [1.365, 0.948, 9.761], [0.187, 7.116, 9.724], [4.676, 4.917, 16.376], [4.859, 4.36, 10.616], [1.423, 1.101, 12.36], [3.432, 2.051, 11.035], [4.683, 4.481, 6.767], [8.621, 6.006, 11.702], [2.927, 8.196, 10.799], [10.29, 5.589, 18.529], [9.169, 2.426, 9.625], [3.076, 2.492, 6.004], [7.799, 0.882, 15.752], [1.392, 8.169, 10.082], [6.43, 4.784, 8.649], [7.277, 5.182, 11.22], [9.149, 4.119, 7.662], [8.313, 5.864, 14.685], [2.651, 0.53, 7.54], [3.282, 6.773, 11.457], [9.586, 7.378, 6.648], [9.504, 0.503, 5.223], [8.792, 3.213, 5.223], [6.974, 1.133, 5.033], [5.836, 1.874, 10.39], [6.045, 9.573, 6.378], [4.489, 2.015, 14.36], [5.433, 1.809, 6.92], [8.686, 4.574, 6.168], [9.347, 0.488, 11.809], [10.45, 0.638, 12.96], [0.686, 4.748, 11.453], [1.196, 0.878, 8.173], [3.804, 0.541, 14.126], [10.424, 8.464, 5.751], [1.468, 9.362, 16.212], [6.974, 0.362, 19.471], [3.266, 7.708, 18.143], [8.45, 6.63, 18.429], [10.162, 1.238, 22.152], [3.287, 3.632, 19.745], [4.928, 7.696, 20.327], [4.968, 2.33, 15.952], [5.241, 1.064, 18.312], [10.026, 3.971, 19.739], [10.332, 9.03, 19.778], [6.663, 3.978, 19.836], [6.662, 5.017, 23.54], [9.651, 3.002, 18.023], [4.913, 8.969, 23.905], [4.981, 2.478, 20.288], [4.913, 7.601, 22.434], [4.677, 10.132, 19.655], [3.157, 3.766, 21.954], [6.661, 6.485, 22.146], [10.165, 3.766, 21.957], [10.161, 5.015, 23.543], [3.16, 1.237, 22.149], [6.501, 9.001, 19.878], [4.909, 3.72, 23.905], [1.414, 8.966, 23.906], [8.271, 5.249, 19.997], [10.161, 6.485, 22.15], [3.523, 7.257, 14.487], [1.414, 3.719, 23.917], [1.411, 0.908, 23.967], [8.411, 0.912, 23.966], [3.508, 2.313, 18.184], [8.408, 6.164, 23.964], [6.669, 3.764, 21.957], [4.913, 0.91, 23.959], [7.839, 10.307, 14.604], [4.912, 2.351, 22.433], [6.669, 9.014, 21.951], [2.177, 0.319, 17.304], [1.411, 7.6, 22.432], [1.41, 6.162, 23.964], [8.412, 7.602, 22.432], [6.417, 3.866, 16.344], [9.717, 0.309, 19.442], [9.902, 8.145, 17.988], [8.394, 2.657, 20.26], [1.403, 7.772, 20.323], [10.162, 10.262, 23.537], [3.177, 8.783, 19.818], [4.033, 10.451, 17.128], [1.713, 10.044, 19.105], [3.163, 6.486, 22.15], [6.664, 10.266, 23.536], [10.164, 9.015, 21.95], [8.463, 8.006, 20.2], [8.44, 1.373, 18.484], [6.867, 0.521, 17.035], [1.411, 2.353, 22.441], [8.414, 2.355, 22.439], [3.161, 10.262, 23.536], [8.417, 3.72, 23.916], [2.68, 4.768, 18.114], [5.658, 2.033, 13.243], [3.16, 5.014, 23.541], [6.665, 1.236, 22.146], [6.599, 2.753, 18.185], [4.913, 6.162, 23.967], [8.415, 8.969, 23.907], [3.101, 3.541, 16.455], [3.161, 9.014, 21.949], [1.672, 2.02, 16.326], [1.465, 4.681, 15.608], [8.515, 6.788, 15.993], [9.999, 1.892, 13.883], [8.39, 6.62, 13.204], [9.577, 8.952, 15.497], [6.723, 7.822, 18.261], [3.483, 3.329, 14.3], [1.362, 3.088, 20.207], [4.908, 4.979, 19.713], [8.047, 2.203, 11.515], [4.034, 5.639, 13.275], [6.996, 5.2, 17.798], [10.185, 2.802, 15.791], [9.295, 0.754, 16.574], [4.769, 0.355, 11.987], [9.666, 4.86, 14.618], [4.982, 6.404, 18.089], [1.398, 6.758, 17.288], [2.49, 9.14, 14.165], [0.669, 7.056, 14.831]]}, "structure_after_r2SCAN": {"cell_angstrom": [10.5, 10.5, 29.0], "elements": "O Si Si Si O O O Si O O O O O O O Si O O Si Si O O Si O O Si O O Si O Si O Si O Si O O O Si O O O O O Si Si O O O Si O O O O Si O O Si O O O O O Si O Si O Si Si Si O O O O O Hf O Hf O O Hf Hf Hf Hf Hf O O O Hf O O O O Hf O Hf O O O O O O O O O O O O O Hf O Hf Hf O Hf Hf O O O O Hf Hf O O O Hf O O Hf O Hf Hf Hf O O O Hf O O O O Hf O O O O O O Nd O O O O Nd Nd O Dy O Dy O Dy Nd Dy O", "tags": "11101010011010101100010010001110100001111110111101101010100001010011101011112111111121212122222122121222122212212221111121112221112222112212212111111111111111111111", "positions_angstrom": [[9.586, 4.643, 11.682], [5.772, 8.53, 9.964], [0.501, 5.565, 14.241], [6.634, 8.382, 7.291], [3.0, 9.316, 11.91], [3.826, 2.789, 8.606], [0.164, 9.707, 13.528], [9.465, 2.589, 8.058], [0.504, 2.255, 7.595], [6.785, 5.021, 14.438], [9.343, 7.064, 10.64], [0.215, 10.23, 7.552], [6.154, 9.287, 11.304], [9.564, 5.928, 5.871], [4.136, 8.695, 9.692], [0.152, 10.073, 5.917], [1.309, 3.33, 10.984], [7.554, 2.474, 15.212], [8.408, 1.641, 5.622], [4.251, 2.934, 7.066], [5.741, 6.997, 7.292], [1.243, 5.295, 12.793], [5.97, 5.375, 7.213], [7.142, 5.053, 6.15], [5.905, 6.901, 10.122], [5.689, 0.572, 5.884], [8.088, 7.968, 6.747], [10.138, 7.206, 8.182], [1.802, 1.809, 11.005], [0.88, 5.644, 10.035], [6.043, 5.319, 10.12], [8.391, 1.663, 7.256], [4.569, 2.748, 10.063], [6.766, 9.087, 8.733], [2.854, 0.858, 5.929], [1.548, 0.157, 5.257], [4.211, 0.313, 5.214], [1.362, 0.922, 9.754], [0.216, 7.098, 9.681], [4.476, 4.91, 15.976], [4.844, 4.303, 10.62], [1.326, 1.064, 12.317], [3.436, 1.97, 11.014], [4.683, 4.481, 6.767], [8.609, 5.96, 11.567], [2.953, 8.162, 10.757], [10.09, 5.553, 18.141], [9.212, 2.473, 9.622], [3.076, 2.492, 6.004], [7.543, 0.828, 15.366], [1.429, 8.127, 10.046], [6.43, 4.784, 8.649], [7.285, 5.096, 11.145], [9.149, 4.119, 7.662], [8.139, 5.87, 14.456], [2.651, 0.53, 7.54], [3.333, 6.75, 11.421], [9.586, 7.378, 6.648], [9.504, 0.503, 5.223], [8.792, 3.213, 5.223], [6.974, 1.133, 5.033], [5.834, 1.81, 10.342], [6.045, 9.573, 6.378], [4.321, 2.011, 14.146], [5.433, 1.809, 6.92], [8.686, 4.574, 6.168], [9.3, 0.311, 11.464], [10.293, 0.535, 12.682], [0.67, 4.726, 11.326], [1.196, 0.878, 8.173], [3.673, 0.537, 13.939], [10.424, 8.464, 5.751], [1.144, 9.435, 16.024], [6.75, 0.334, 19.07], [3.07, 7.718, 17.778], [8.255, 6.606, 18.054], [9.956, 1.204, 21.761], [3.091, 3.648, 19.399], [4.722, 7.672, 19.943], [4.719, 2.316, 15.755], [4.993, 1.048, 17.917], [9.818, 3.943, 19.336], [10.13, 9.01, 19.412], [6.468, 3.966, 19.461], [6.456, 4.983, 23.15], [9.42, 2.977, 17.62], [4.708, 8.935, 23.514], [4.769, 2.464, 19.907], [4.708, 7.567, 22.044], [4.475, 10.103, 19.261], [2.952, 3.732, 21.564], [6.456, 6.451, 21.755], [9.96, 3.732, 21.567], [9.956, 4.981, 23.152], [2.954, 1.203, 21.758], [6.291, 8.974, 19.487], [4.703, 3.686, 23.514], [1.209, 8.932, 23.516], [8.081, 5.22, 19.63], [9.955, 6.451, 21.759], [3.181, 7.283, 14.522], [1.208, 3.685, 23.526], [1.205, 0.874, 23.576], [8.206, 0.878, 23.575], [3.221, 2.297, 17.873], [8.202, 6.13, 23.573], [6.463, 3.73, 21.566], [4.707, 0.876, 23.568], [7.609, 10.22, 14.251], [4.707, 2.317, 22.043], [6.464, 8.98, 21.561], [1.862, 0.402, 17.084], [1.205, 7.566, 22.041], [1.205, 6.128, 23.574], [8.207, 7.568, 22.042], [6.207, 3.84, 16.012], [9.503, 0.271, 18.988], [9.729, 8.114, 17.628], [8.19, 2.619, 19.868], [1.198, 7.721, 19.923], [9.956, 10.228, 23.147], [2.974, 8.768, 19.44], [3.682, 10.458, 16.798], [1.495, 10.078, 18.889], [2.958, 6.452, 21.759], [6.458, 10.232, 23.146], [9.958, 8.981, 21.56], [8.259, 7.982, 19.822], [8.197, 1.35, 18.096], [6.588, 0.487, 16.634], [1.205, 2.319, 22.05], [8.208, 2.321, 22.048], [2.955, 10.228, 23.146], [8.211, 3.686, 23.525], [2.529, 4.82, 17.79], [5.577, 2.012, 13.142], [2.955, 4.981, 23.15], [6.46, 1.203, 21.756], [6.377, 2.727, 17.826], [4.708, 6.128, 23.576], [8.21, 8.935, 23.517], [2.864, 3.543, 16.168], [2.955, 8.98, 21.559], [1.415, 2.051, 15.977], [1.308, 4.741, 15.381], [8.284, 6.805, 15.753], [9.668, 1.832, 13.476], [8.323, 6.651, 13.022], [9.368, 8.935, 15.238], [6.514, 7.794, 17.884], [3.319, 3.32, 14.023], [1.153, 3.082, 19.815], [4.729, 4.97, 19.342], [8.021, 2.087, 11.408], [3.854, 5.667, 13.318], [6.79, 5.162, 17.448], [9.932, 2.759, 15.415], [9.041, 0.71, 16.189], [4.778, 0.263, 11.917], [9.489, 4.852, 14.422], [4.762, 6.394, 17.701], [1.21, 6.772, 16.983], [2.324, 9.214, 14.066], [0.384, 7.085, 14.676]]}, "notes_on_the_results": {"known_limit": "Where our DFT code holds a lanthanide's 4f shell in the core, it uses pslibrary's PAW files with an added f projector. That projector was set by agreement with VASP, so a repeat in VASP isn't wholly independent. "}, "run_times": ["melt and quench of 2 cells with the learned potential PET-MAD, 64 runs (164 atoms): 3,372 to 6,911 s each on 4 vCPUs (AMD EPYC).", "r²SCAN relaxation in our DFT code, 128 runs (164 atoms): 130 to 1,704 s each on 16 vCPUs (AMD EPYC, Intel Xeon).", "HSE06 single point in our DFT code, 4 runs (164 atoms): 450 to 790 s each on 16 vCPUs (AMD EPYC)."]}